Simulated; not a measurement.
{"formula": "CsPtO2", "space_group": "Cmcm", "property": "electric field gradients and quadrupole couplings", "method": {"name": "r²SCAN+rVV10", "program": "dft", "known_error": "In our tests on 74 crystals, none a known magnet or with a U, 83 quadrupole couplings lay typically 10% from the measured ones, but small ones can be far off, and in four salts with nearly degenerate d orbitals Fe's Mössbauer splittings were mostly 1.6 to 3 times too large."}, "notes": ["The gradients are for atoms at rest. Vzz is the tensor's principal value of largest size. A coupling is the size of eQVzz/h, for the isotope's tabulated quadrupole moment Q (Stone, IAEA, INDC(NDS)-0833, 2021).", "Spin–orbit coupling is left out, which can move the gradients at and beside Pt. In our tests it moved some heavy elements' by next to nothing, and Bi's in Bi₂Se₃ by over half.", "The remaining notes are on the crystal's structure and ground state.", "r²SCAN+rVV10 can choose the wrong magnetic order, or give one to a crystal that really has none."], "caution": "Some of these results are doubtful; see the notes after them.", "values": {"sites": {"Cs": {"Vzz_1e21_V_per_m2": 5.48, "asymmetry": 0.82, "isotope": "133Cs", "quadrupole_coupling_size_MHz": 0.455, "highest_NQR_line_MHz": 0.09}, "Pt": {"Vzz_1e21_V_per_m2": null}, "O": {"Vzz_1e21_V_per_m2": 4.57, "asymmetry": 0.27, "isotope": "17O", "quadrupole_coupling_size_MHz": 2.83, "highest_NQR_line_MHz": 0.836}}}, "structure": {"cell": {"a": 5.104, "b": 12.312, "c": 6.063}, "sites": [["Cs", "4c", 0, 0.1915, 0.25], ["Pt", "4c", 0, 0.4971, 0.25], ["O", "8f", 0, 0.3982, 0.5056]], "relaxed_in": "r²SCAN+rVV10", "starting_structure": "a calculated one from the Alexandria database"}, "ground_state": {"method": "r²SCAN+rVV10", "program": "dft", "energy_above_hull_meV_per_atom": 42, "magnetic_order": "antiferromagnetic"}, "notes_on_the_results": {"notes": ["In 10²¹ V/m², Vzz comes out as +36.6 (asymmetry 0.50) at Pt. That isn't given as a value, since it's what is left of large parts that cancel, on which our codes have disagreed.", "By Löwdin's projections, O's p orbital along the axis of Vzz holds 1.56 electrons, and the two across it 1.65 each on average. These counts move charge from anions to cations, so they compare only between sites with like neighbours, and to about 0.03 electron. In our tests an imbalance of under 0.2 electron followed the gradient poorly.", "The gradients are those of the magnetic state, whose order, uneven filling of the orbitals or slight distortion can give a site a gradient or an asymmetry that the structure's symmetry forbids. Where it makes a site's atoms differ, the largest is given. Vzz runs from +4.17 to +4.57 at O. An NQR line leaves out the hyperfine field of that order, which would split it.", "Where the asymmetry is near 1, Vzz's sign and axis say little.", "The remaining notes are on the crystal's structure and ground state.", "In its magnetic order, a distortion strains the crystal by up to 0.7% and shifts atoms by up to 0.01 Å, which is averaged out in the structure that is given.", "Where a spin is spread over several atoms, as here, the gap in r²SCAN+rVV10 was typically about half of HSE06's in our tests."]}, "run_times": {"this_property": ["r²SCAN+rVV10 single point with electric field gradients (16 atoms, 144 k-points, spin-polarised): 54 s on 16 vCPUs (Intel Xeon).", "r²SCAN+rVV10 single point (16 atoms, 144 k-points, spin-polarised): 41 s on 16 vCPUs (AMD EPYC).", "Together these used 25 vCPU-minutes."]}}